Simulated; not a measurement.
{"formula": "Ba3TiO5", "space_group": "I4/mcm", "property": "core-level binding energy in X-ray photoemission", "of": {"line": "Ti 2p3/2"}, "method": {"name": "HSE06 without the valence electrons' spin–orbit coupling, with a core electron taken out of one atom in a supercell of 72 atoms, and the valence electrons relaxed (ΔSCF)", "program": "dft", "known_error": "In our tests without moments, this calculation in HSE06 missed 25 measured lines of B to Ti by 0.45 eV on average, mostly on the low side."}, "notes": ["The hole leaves the supercell charged. The DFT code adds 0.48 eV for its periodic images, with the electrons' permittivity of 3.9 that it gives in r²SCAN.", "Counted from the valence band's top, an energy tells as much of that top as of the atom's charge, and a spectrum that is counted from the Fermi level would lie higher.", "The energies are the calculation's own, with no measured line to set their scale. In the supercell, the DFT code's search for a lower state of the electrons was off. Satellites, vibrations and surfaces are left out.", "The remaining notes are on the crystal's structure and ground state.", "In a wide-gap oxide of Ti, V, Nb, Ta, Mo or W, the gap in r²SCAN is typically 0 to 15% below the measured edge of absorption, by our tests."], "values": {"binding_energy_from_the_valence_band_top_eV": 455.01, "counted_from": "the valence band's top"}, "structure": {"cell": {"a": 7.31, "c": 11.895}, "sites": [["Ba", "4a", 0, 0, 0.25], ["Ba", "8h", 0.1799, 0.6799, 0], ["Ti", "4b", 0, 0.5, 0.25], ["O", "4c", 0, 0, 0], ["O", "16l", 0.1391, 0.6391, 0.3427]], "relaxed_in": "r²SCAN", "starting_structure": "a calculated one from the Materials Project"}, "ground_state": {"method": "r²SCAN", "program": "dft", "energy_above_hull_meV_per_atom": 0, "magnetic_order": "none"}, "notes_on_the_results": {"notes": ["The same calculation in plain r²SCAN gives 457.98 eV. Part of that difference is the core's own, and alike in all of the element's crystals."]}, "run_times": {"this_property": ["HSE06 single point (18 atoms, 16 k-points): 15 s on 16 vCPUs (AMD EPYC).", "r²SCAN DFPT permittivity and Born charges with their ground state (18 atoms, 32 k-points, further k-points of its own for the field's response): 16 s on 16 vCPUs (AMD EPYC).", "pydefect, image-charge correction: 1 s on 4 vCPUs (Intel Xeon).", "HSE06 ΔSCF core-level binding energy from a ground state and a spin-polarised core-hole run (72 atoms, 4 k-points): 17 min on 32 vCPUs (AMD EPYC).", "r²SCAN single point (18 atoms, 16 k-points): 6 s on 4 vCPUs (AMD EPYC).", "r²SCAN ΔSCF core-level binding energy from a ground state and a spin-polarised core-hole run (72 atoms, 4 k-points): 67 s on 16 vCPUs (AMD EPYC).", "Together these used 9.6 vCPU-hours."]}}